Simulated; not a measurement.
{"formula": "SrZn2F6", "space_group": "C2/m", "property": "refractive index and optical absorption", "method": {"name": "r²SCAN by independent particles, moved to HSE06's gap, without excitons, local fields, phonons or spin–orbit coupling", "program": "dft", "known_error": "In our tests on 54 crystals with direct gaps over 1.2 eV, it missed the refractive index measured below the gap by 3% on average, while Abbe numbers were about a quarter too high, and absorption near the edge was often only half the measured."}, "notes": ["The onsets rest on HSE06's gap, which is too narrow in such halides, and leave out excitons, which lower a real edge and so take back part of that error. In our tests on five, that gap lay from 1.5 eV under the measured edge of absorption to 0.3 above it.", "The remaining notes are on the crystal's structure and ground state.", "The gap of a halide in r²SCAN is typically 25 to 35% too narrow, by our tests."], "caution": "The crystal's structure or ground state is in some doubt; see the notes after the results.", "values": {"refractive_index_at_long_wavelengths": 1.44, "electronic_permittivity": 2.06, "refractive_index_at_589_nm": 1.44, "birefringence_at_long_wavelengths": 0.009, "birefringence_at_589_nm": 0.009, "abbe_number": 95, "onset_of_direct_absorption_at_1_per_μm_eV": 8.09, "onset_above_band_gap_eV": 1.16, "onset_of_direct_absorption_at_10_per_μm_eV": 8.56, "direct_absorption_at_589_nm_per_μm": 0, "efficiency_of_an_ideal_solar_cell_0.5_μm_thick_by_direct_absorption_percent": 0.0}, "structure": {"cell": {"a": 10.188, "b": 4.01, "c": 7.389, "beta": 119.24}, "sites": [["Sr", "2a", 0, 0, 0], ["Zn", "4i", 0.1731, 0, 0.5931], ["F", "4i", 0.0175, 0, 0.6844], ["F", "4i", 0.2855, 0, 0.4154], ["F", "4i", 0.3422, 0, 0.877]], "relaxed_in": "r²SCAN", "starting_structure": "a calculated one from the Alexandria database"}, "ground_state": {"method": "r²SCAN", "program": "dft", "energy_above_hull_meV_per_atom": 28, "magnetic_order": "none"}, "notes_on_the_results": {"notes": ["Every transition is moved up by 1.80 eV, which makes the least direct gap 7.28 eV, as in HSE06. The band gap in HSE06 is 6.93 eV, and without phonons nothing is absorbed between the two.", "The transition across r²SCAN's least direct gap, at Γ, is forbidden or nearly so: its Kane energy 2|p|²/m is under 0.01 eV. The first transition at that point whose mean Kane energy is 1 eV or more lies 0.87 eV higher.", "Direct absorption that is under 1 per μm, but can still matter in a thick piece, begins at the least direct gap of 7.28 eV.", "Some polarisation reaches 1 per μm at 7.71 eV, and at 8.15 eV all of them do, a spread of 0.44 eV. The first polarisation lies at 18° from c and the last at 41° from c, 59° apart.", "Up to 14 eV, the mean ε₂, smoothed by 0.1 eV, has a peak of 1.6 at 13.3 eV.", "The remaining notes are on the crystal's structure and ground state.", "Another structure of this formula, one from Alexandria in space group P-31m, lies 16 meV per atom below the crystal."]}, "run_times": {"this_property": ["HSE06 single point with band energies (9 atoms, 45 k-points, bands at 7 k-points): 9 s on 16 vCPUs (AMD EPYC).", "r²SCAN single point with independent-particle optics (9 atoms, 120 k-points, 60-point k-mesh for the optics, 72 bands, k·p interpolation between the k-points): 46 s on 4 vCPUs (AMD EPYC).", "r²SCAN single point with independent-particle optics (9 atoms, 120 k-points, 1 k-point for the optics, 23 empty bands): 10 s on 4 vCPUs (AMD EPYC).", "Together these used 6.1 vCPU-minutes."]}}